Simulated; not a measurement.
{"formula": "Ca2MgZn3", "space_group": "R-3m", "property": "relaxed structure and formation energy", "method": {"name": "r²SCAN", "program": "dft", "known_error": "On alloys and other crystals with few anions or none in our tests, it missed measured formation enthalpies by 0.05 eV per atom and volumes by 1.5% on average. Its competing phases and elements may have used any of our builds. Put on one zero, their energies agreed within 0.13 meV per atom in nine of ten, but about one magnetic run in fifty ended in another state."}, "notes": ["A learned potential took the relaxation's first steps, and DFT finished it. No distortion of lower symmetry was looked for, except any that an order of spins or orbitals brings, so the crystal may be unstable against one.", "The hull is built from a list of measured and predicted phases of these elements, in the same method. Most of those were relaxed by a learned potential and then loosely by DFT, which in a few left the potential's cell as it was.", "The states at the Fermi level are averaged over about 0.1 eV.", "The formation energy is relative to fcc Ca, hcp Mg and hcp Zn.", "Our list of phases has no other structure of this formula, so none was compared."], "structure": {"cell": {"a": 5.704, "c": 13.734}, "sites": [["Ca", "6c", 0, 0, 0.3768], ["Mg", "3a", 0, 0, 0], ["Zn", "9d", 0.5, 0, 0.5]], "relaxed_in": "r²SCAN", "before_relaxation": {"source": "a calculated one from the Alexandria database", "space_group": "R-3m", "cell": {"a": 5.752, "c": 13.894}, "sites": [["Ca", "6c", 0, 0, 0.3768], ["Mg", "3a", 0, 0, 0], ["Zn", "9d", 0.5, 0, 0.5]]}}, "values": {"formation_energy_eV_per_atom": -0.22, "energy_above_hull_meV_per_atom": 51, "cohesive_energy_eV_per_atom": 1.94, "band_gap_eV": 0.0, "states_at_fermi_level_per_eV_per_atom": 0.57, "unenhanced_sommerfeld_coefficient_mJ_per_K2_per_mol_of_atoms": 1.35, "density_g_per_cm3": 3.87, "volume_Å3_per_atom": 21.5, "magnetic_order": "none", "dimensions_of_bonding": 3, "is_polar": false, "nearest_neighbours_Å": {"Mg–Zn": 2.82, "Ca–Zn": 3.32}, "neighbours": {"Ca": "9 Zn at 3.32 Å, 3 Mg at 3.35 Å and 4 Ca (1 at 3.38 and 3 at 3.50 Å)", "Mg": "6 Zn at 2.82 Å and 6 Ca at 3.35 Å [icosahedron]", "Zn": "2 Mg at 2.82 Å, 4 Zn at 2.85 Å and 6 Ca at 3.32 Å [icosahedron]"}, "lowest_mixture_of_other_formulas": [{"formula": "CaZn2", "space_group": "Imma", "share_of_atoms": 0.75, "formation_energy_eV_per_atom": -0.318, "structure_is_from": "the Materials Project"}, {"formula": "CaMg2", "space_group": "P6_3/mmc", "share_of_atoms": 0.25, "formation_energy_eV_per_atom": -0.131, "structure_is_from": "the Materials Project"}], "energy_above_that_mixture_meV_per_atom": 51}, "notes_on_the_results": {"notes": ["No lower state came from starting with parallel or opposed spins."]}, "run_times": {"relaxation_and_ground_state": ["The learned potential PET-MAD, first guess at the structure, which DFT may not use (6 atoms): 17 s on 4 vCPUs (AMD EPYC).", "r²SCAN single point, 10 runs: from 6 s (6 atoms, 7×7×7 k-mesh, light settings) to 19 s (12 atoms, 200 k-points, spin-polarised, light settings) on 4 vCPUs (AMD EPYC), summing to 2.0 min.", "r²SCAN single point, 2 runs (12 atoms, 200 k-points, spin-polarised, light settings): 13 to 14 s each on 16 vCPUs (AMD EPYC).", "r²SCAN relaxation (6 atoms, 7×7×7 k-mesh, 4 steps): 13 s on 4 vCPUs (AMD EPYC).", "r²SCAN relaxation (6 atoms, 9×9×9 k-mesh, 5 steps): 8 s on 16 vCPUs (AMD EPYC).", "r²SCAN single point with band energies (6 atoms, 7×7×7 k-mesh, bands at 189 k-points): 13 s on 4 vCPUs (AMD EPYC).", "Together these used 20 vCPU-minutes."]}}